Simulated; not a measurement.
{"formula": "SrFe2F6", "space_group": "C2/m", "property": "magnetic ground state among collinear orders", "method": {"name": "r²SCAN+U (U = 2.5 eV on Fe)", "program": "dft", "known_error": "On oxides and halides with a U in our tests, it told rightly whether a magnet has a net moment or is an antiferromagnet in 158 of 184, missed measured ordered moments by 0.3 μB on average, and gave an order to 10 of 11 that really have none. Its competing phases and elements may have used any of our builds. Put on one zero, their energies agreed within 0.13 meV per atom in nine of ten, but about one magnetic run in fifty ended in another state."}, "notes": ["The moments are spins alone, and a site's is that within a sphere whose radius is about 0.4 of its atom's shortest bond.", "A label such as F3 counts that element's sites, in the structure's order.", "In our tests on five chlorides and bromides, the gap in r²SCAN with a U was up to 1.5 eV too narrow. We have tested no fluoride, whose gap may be several eV too narrow."], "caution": "Some of these results are doubtful; see the notes after them.", "values": {"magnetic_order": "antiferromagnetic", "kind_of_order_is_decided_in_this_method": true, "net_moment_μB_per_formula_unit": 0.0, "site_moments_μB": {"Fe": [3.42, -3.42], "F3": [0.04, -0.04]}, "list_of_orders": [{"order": "spins opposed in none of the Fe–Fe pairs at 3.21 Å, half at 3.27 Å, all at 4.14 Å, half at 5.82 Å and all at 6.39 Å", "energy_meV_per_magnetic_atom": -4.2}, {"order": "spins opposed in none of the Fe–Fe pairs at 3.21 Å, half at 3.27 Å, all at 4.14 Å, half at 5.82 Å and none at 6.39 Å", "energy_meV_per_magnetic_atom": -4.2}, {"order": "the ground state's order (spins opposed in all of the Fe–Fe pairs at 3.21 Å, half at 3.27 Å, all at 4.14 Å, half at 5.82 Å and all at 6.39 Å)", "energy_meV_per_magnetic_atom": -4.1}, {"order": "spins opposed in all of the Fe–Fe pairs at 3.21 Å, half at 3.27 Å, all at 4.14 Å, half at 5.82 Å and none at 6.39 Å", "energy_meV_per_magnetic_atom": -4.1}, {"order": "parallel spins", "energy_meV_per_magnetic_atom": 0}]}, "structure": {"cell": {"a": 10.502, "b": 4.144, "c": 7.421, "beta": 120.88}, "sites": [["Sr", "2a", 0, 0, 0], ["Fe", "4i", 0.1758, 0, 0.5911], ["F", "4i", 0.0166, 0, 0.6858], ["F", "4i", 0.2759, 0, 0.3984], ["F", "4i", 0.3495, 0, 0.8787]], "relaxed_in": "r²SCAN+U (U = 2.5 eV on Fe)", "starting_structure": "a calculated one from the Alexandria database"}, "ground_state": {"method": "r²SCAN+U", "program": "dft", "energy_above_hull_meV_per_atom": 49}, "notes_on_the_results": {"notes": ["By their coarse meshes of k-points, the list's energies can be several meV off.", "Spins are opposed in all of the Fe–Fe pairs at 3.21 Å and in half at 3.27 Å. The spins form (111) layers 1.4 to 1.6 Å apart, two up and two down. The pairs that F bridges at over 140° are Fe–F–Fe at 4.14 Å (154°), all opposed.", "This is the lowest state found from 13 collinear starts. The list's distances and energies, per Fe, are from rougher runs with fewer k-points, on the structure relaxed from parallel spins. With the full k-points, and relaxed only where that promised a gain, this state lies 4.1 meV per Fe below parallel spins. Relaxing this order promised next to no gain, so its structure is the one to which the parallel start relaxed. The order that is lowest in the list has no final run to set against this one, so the pattern of the opposed spins is in doubt. The list leaves out further states, from 0.0 up.", "The electrons with a U may settle in several states, and this is the lowest that a search found in this cell."]}}